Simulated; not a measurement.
{"formula": "Ca2BiScO6", "space_group": "P2_1/c", "property": "band gap under pressure", "method": {"name": "r²SCAN, from cells of slightly less and more volume with the shape and atoms relaxed, at 0 K", "program": "dft", "known_error": "In our tests of r²SCAN on nine mostly stiff crystals without moments, the gap's dE/d ln V was on average 1.0 eV from the measured one and its dE/dP 7 meV per GPa, though a soft crystal's error per GPa can be many times that."}, "notes": ["The slopes leave out spin–orbit coupling, which can change them.", "The remaining notes are on the crystal's structure and ground state.", "The gap in r²SCAN is typically 20 to 30% too narrow, by our tests."], "values": {"gap_slope_with_pressure_meV_per_GPa": 39.6, "gap_slope_with_log_volume_eV": -5.76, "least_direct_gap_slope_with_log_volume_eV": -5.74, "hydrostatic_bulk_modulus_GPa": 145}, "structure": {"cell": {"a": 5.57, "b": 5.769, "c": 9.739, "beta": 124.76}, "sites": [["Ca", "4e", 0.2655, 0.0553, 0.7502], ["Bi", "2a", 0, 0, 0], ["Sc", "2d", 0.5, 0, 0.5], ["O", "4e", 0.1396, 0.0437, 0.2495], ["O", "4e", 0.2542, 0.7001, 0.0583], ["O", "4e", 0.3605, 0.2, 0.0573]], "relaxed_in": "r²SCAN", "starting_structure": "a calculated one from the Alexandria database"}, "ground_state": {"method": "r²SCAN", "program": "dft", "energy_above_hull_meV_per_atom": 0, "band_gap_eV": 2.69, "band_gap_with_spin_orbit_eV": 2.72, "magnetic_order": "none"}, "notes_on_the_results": {"notes": ["With 2% less and more volume (steps of 0.02 in ln V), and the shape and atoms relaxed, the pressure changes by +3.03 and −2.79 GPa, which is a bulk modulus of 145 GPa. Each 1% of volume changes a by 0.35%, b by 0.28% and c by 0.37%, and the angles too.", "The r²SCAN gap changes by +116 meV when squeezed and by −115 meV when stretched, so dE/d ln V is −5.76 eV and dE/dP is 39.6 meV per GPa.", "The least direct gap changes by +115 meV when squeezed and by −114 meV when stretched, so its dE/d ln V is −5.74 eV and its dE/dP is 39.5 meV per GPa."]}, "run_times": {"this_property": ["r²SCAN relaxation in a fixed cell, 7 runs (20 atoms, 150 k-points): from 12 s (1 step) to 32 s (4 steps) on 16 vCPUs (AMD EPYC), summing to 2.6 min.", "r²SCAN single point with band energies, 3 runs (20 atoms, 36 k-points, bands at 59 k-points): 10 to 13 s each on 16 vCPUs (AMD EPYC), summing to 34 s.", "Together these used 51 vCPU-minutes."]}}